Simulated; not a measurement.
{"formula": "CsUNpO6", "space_group": "Imma", "property": "orbital make-up of the electronic states", "method": {"name": "r²SCAN+U (U = 1 eV on uranium and 1 eV on Np), with Löwdin's projections of the states", "program": "dft", "known_error": "We haven't tested it with a U on an f shell, and without a U another choice of orbitals often changes a share by 10 to 60% of itself, and typically moves a centre by 0.1 eV, or by 0.3 for an early metal's d and 0.7 for a metal's p."}, "notes": ["The DFT code projects the states on free atoms' orbitals, made orthogonal by Löwdin's method, and our own script averages over energy, so counts and shares are approximate.", "A shell's centre is the mean energy of the middle 80% of its filled states, over all its element's atoms, and its marks are the means around their 10% and 90% points. Its count includes its share of the bonds, so a formally empty shell has one too.", "What a shell has below the lowest energy that is counted, as in the 2s bands of N, O and F, is left out, so its count can be short.", "Energies are from the valence-band top, and states are counted down to −12 eV, or −17 for Cs 5p. A shell may have gaps between its marks, so its centre is a mean and needn't be a level. Weight in a distant band can pull a mark far out, and the centre too.", "The U lowers the filled states of the shell that it acts on and raises the empty ones, so these figures depend on its size.", "In reality the 5f states of U and Np are much changed by spin–orbit coupling and by correlation, which are left out, so their figures are only a rough guide.", "The shares of the highest filled and the lowest empty state are means over any states that are degenerate with them. Those within 0.3 eV can differ, since a flatter band nearby can outweigh that state.", "The rest of the states lies in shells that aren't named, such as most elements' outer s, or in no orbital, as between the atoms. Most metals' empty p shells aren't projected on, so their neighbours' counts and shares take in part of that weight.", "The empty d shell of Cs isn't projected on, so the other atoms' shares take in part of that weight.", "The d shells of U and Np are wide enough to take in part of the neighbours' states, so their weight in the filled states can be too high.", "These states are calculated without spin–orbit coupling, which would split Cs 5p.", "The remaining notes are on the crystal's structure and ground state.", "The ground state's moments on neptunium are the spins alone, without the orbital moments that spin–orbit coupling brings. The real moments on neptunium, and their order, may be quite different, or they may vanish.", "In our tests on UO₂, CeO₂ and CeF₃, the gap in r²SCAN+U was about 1 to 3 eV too narrow (against the measured gaps in Chen and Kaltsoyannis, J. Phys. Chem. C 126, 11426, 2022; Lukens et al., Chemical Science, 2023; and Itoh et al., Journal of Luminescence, 2009).", "With spin–orbit coupling a gap in r²SCAN+U is usually too narrow, so it needn't be nearer the real one than the gap without.", "r²SCAN+U can choose the wrong magnetic order, or give one to a crystal that really has none."], "caution": "The crystal's structure or ground state is in some doubt; see the notes after the results.", "values": {"filled_shells": {"Cs 5p": {"electrons_per_atom": 6.0, "centre_eV": -7.67, "lower_mark_eV": -7.8, "upper_mark_eV": -7.6}, "U 6d": {"electrons_per_atom": 1.7, "centre_eV": -3.99, "lower_mark_eV": -4.9, "upper_mark_eV": -2.8}, "U 5f": {"electrons_per_atom": 2.4, "centre_eV": -2.71, "lower_mark_eV": -3.7, "upper_mark_eV": -1.4}, "Np 6d": {"electrons_per_atom": 1.5, "centre_eV": -3.88, "lower_mark_eV": -4.9, "upper_mark_eV": -2.5}, "Np 5f": {"electrons_per_atom": 3.6, "centre_eV": -1.6, "lower_mark_eV": -3.5, "upper_mark_eV": -0.1}, "O 2p": {"electrons_per_atom": 4.6, "centre_eV": -2.88, "lower_mark_eV": -4.5, "upper_mark_eV": -1.4}}, "shares_within_0.3_eV_of_the_valence_band_top_percent": {"Np 5f": 71, "O 2p": 22, "U 5f": 4, "U 6d": 1, "the rest": 1}, "shares_within_0.3_eV_of_the_conduction_band_bottom_percent": {"U 5f": 66, "Np 5f": 29, "O 2p": 3, "the rest": 1}, "shares_of_the_highest_filled_state_percent": {"Np 5f": 67, "O 2p": 28, "U 5f": 2, "Np 6d": 1, "U 6d": 1, "the rest": 1}, "shares_of_the_lowest_empty_state_percent": {"U 5f": 75, "Np 5f": 21, "O 2p": 3, "the rest": 2}}, "structure": {"cell": {"a": 7.789, "b": 7.96, "c": 11.255}, "sites": [["Cs", "4e", 0, 0.25, 0.6197], ["U", "4a", 0, 0, 0], ["Np", "4c", 0.25, 0.25, 0.25], ["O", "4e", 0, 0.25, 0.3183], ["O", "4e", 0, 0.25, 0.9363], ["O", "16j", 0.1885, 0.0578, 0.1217]], "relaxed_in": "r²SCAN+U (U = 1 eV on uranium and 1 eV on Np)", "starting_structure": "a calculated one from the Alexandria database"}, "ground_state": {"method": "r²SCAN+U", "program": "dft", "energy_above_hull_meV_per_atom": 34, "magnetic_order": "antiferromagnetic"}, "notes_on_the_results": {"notes": ["The highest energy at which Cs 5p holds most of the states is −7.57 eV, and the next band begins 2.40 eV above that.", "The remaining notes are on the crystal's structure and ground state.", "The electrons with a U may settle in several states, and this is the lowest that a search found in this cell.", "The ground state's band edges weren't searched for again with spin–orbit coupling, so its gap with that may be too wide."]}, "run_times": {"this_property": ["r²SCAN+U single point with density of states (36 atoms, 4×4×4 k-mesh, 9×9×9 k-mesh for the density of states, spin-polarised): 8.8 min on 16 vCPUs (Intel Xeon)."]}}